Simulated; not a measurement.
{"material": "amorphous SiO₂", "defect": "Sn in place of Si", "method": "These results are calculated by density functional theory, in the hybrid HSE06 unless a key names another functional. The film is modelled by 6 periodic cells, with no surface, which were chosen from 12 for a low energy, a wide gap and few dangling bonds. First the learned potential PET-MAD-S 1.6 quenched them from the melt at about 80 K/ps, with springs to keep hot anions from pairing. r²SCAN then aged each by keeping whichever of over 100 local disturbances lowered it, and r²SCAN+rVV10 relaxed it to zero stress. Plain r²SCAN then relaxed its atoms once more. Each site is a random Si atom of a cell. The film only relaxes about the defect, and isn't melted or annealed with it, so an impurity that was there during growth may be bonded otherwise. Our plane-wave PAW DFT code relaxed each charge at fixed volume and spin, first in r²SCAN (500 eV) from distorted starts and from the neighbouring charges' structures, and then in HSE06 (450 eV) from the best of those, at the k-point (¼, ¼, ¼), with Γ too for the band edges. Spin–orbit coupling and zero-point motion are left out. Charged cells have Kumagai and Oba's correction, and vertical levels that of Gake et al., both in our own code, with the film's dielectric constants from perturbation theory in r²SCAN, at Γ in one to three of its cells.", "known_error": "In our tests, mostly on vacancies, H and main-group guests in oxides and nitrides, a site's thermodynamic level in HSE06 moved by 0.05 eV in VASP at the same structures (root mean square), by 0.2 in a cell four times as large, and by 0.2 with 60% more starts, which moved a mean of six sites by 0.1. Most hardly moved, and a few by 1 eV or more. Those starts moved HSE06's vertical levels by 0.4 eV, and formation energies in both HSE06 and r²SCAN by 0.2, apart from two sites in Si₃N₄. Where we compared them, HSE06's gaps of such cells lay from about 1.5 eV under measured ones (SiO₂ and AlN) to about 1 over (Nb₂O₅), so whether a level near an edge is in a real film's gap isn't settled.", "check_against_measurements": "In HSE06, eleven vertical levels in amorphous oxides were 0.9 eV from measured absorption, photoemission and detrapping energies (root mean square), which misses our bar of 0.6, though an absorption also has the attraction that these leave out. The error in a change was 1.2 eV, against 2.1 for predicting none. HSE06's thermodynamic levels in two silicate glasses failed against redox potentials in melts: under 80% of pairs were in order, and changes were worse than predicting none. A melt compensates each charge and these cells don't, and the errors follow the defect's charge, by about 1 eV for each unit.", "warnings": ["Some of these results are doubtful; see the notes after them."], "definitions": "A level is the Fermi level at which two relaxed charges are equal in energy, whatever barrier lies between them. A vertical level keeps the atoms of its first charge, and has no attraction between electron and hole. Each method's edges are its own highest filled and lowest empty levels of the same cell with nothing added. They can be tail states, and they and the film's own traps can lie on the miscoordinated atoms that a fast quench leaves. U is the level at which a charge gains an electron less that at which it loses one. It is given only at sites where every carrier is on or beside the defect, and the spin on the Sn changes in both steps with no bond between anions made or broken, so its mean needn't be the difference of the mean levels. A carrier counts as spread if under about half of it lies in a sphere of 15 atoms' volume. So small a cell can't hold a shallow, hydrogen-like state. A state with no unpaired electron is spin-restricted. Each method has its own state of each charge, which is the lowest that it found, except that one with a spread carrier has to be 0.7 eV lower to count, and one with a carrier trapped elsewhere 0.5 eV. Charges that weren't tried can be lower, as the film itself can trap further carriers. A bond is any contact within 0.45 Å of the covalent radii's sum that no third atom bridges at over 80°. Formation energies have the Fermi level at the method's own valence edge, and exchange atoms with grey Sn and Si. They leave out what the glass itself gained, where undoing the defect shows a gain. If the Sn held all the change, its formal valence would be the charge plus 4.", "charges_tried": ["+1", "0", "−1", "−2"], "sites": 6, "levels": [{"charges": "+1/0", "above_valence_edge_in_hse06_ev": {"mean": 0.07, "standard_deviation": 0.28, "sites": 6}, "below_conduction_edge_in_hse06_ev": {"mean": 7.43, "standard_deviation": 0.27, "sites": 6}, "above_valence_edge_by_site_in_hse06_ev": [0.33, -0.11, -0.42, 0.18, 0.23, 0.18], "above_valence_edge_in_r2scan_ev": {"mean": -0.34, "standard_deviation": 0.08, "sites": 4}, "notes_on_hse06": ["At all 6 sites the spin changes on the atoms beside the Sn, and hardly on the Sn itself.", "At 2 of the 6 sites it lies below the valence edge, so charge +1 is at best metastable."]}, {"charges": "0/−1", "above_valence_edge_in_hse06_ev": {"mean": 5.56, "standard_deviation": 0.17, "sites": 6}, "below_conduction_edge_in_hse06_ev": {"mean": 1.93, "standard_deviation": 0.17, "sites": 6}, "above_valence_edge_by_site_in_hse06_ev": [5.45, 5.88, 5.64, 5.45, 5.51, 5.45], "above_valence_edge_in_r2scan_ev": {"mean": 4.54, "standard_deviation": 0.17, "sites": 6}}, {"charges": "−1/−2", "above_valence_edge_in_hse06_ev": {"mean": 5.87, "standard_deviation": 0.42, "sites": 6}, "below_conduction_edge_in_hse06_ev": {"mean": 1.62, "standard_deviation": 0.4, "sites": 6}, "above_valence_edge_by_site_in_hse06_ev": [6.24, 5.91, 5.78, 5.97, 5.08, 6.23], "above_valence_edge_in_r2scan_ev": {"mean": 4.99, "standard_deviation": 0.41, "sites": 6}}, {"charges": "0/−2", "above_valence_edge_in_hse06_ev": {"mean": 5.72, "standard_deviation": 0.22, "sites": 6}, "below_conduction_edge_in_hse06_ev": {"mean": 1.78, "standard_deviation": 0.19, "sites": 6}, "above_valence_edge_by_site_in_hse06_ev": [5.85, 5.89, 5.71, 5.71, 5.3, 5.84], "above_valence_edge_in_r2scan_ev": {"mean": 4.77, "standard_deviation": 0.22, "sites": 6}}], "vertical_levels": [{"from_charge": "+1", "to_charge": "0", "above_valence_edge_in_hse06_ev": {"mean": 1.77, "standard_deviation": 0.45, "sites": 6}, "below_conduction_edge_in_hse06_ev": {"mean": 5.72, "standard_deviation": 0.45, "sites": 6}, "above_valence_edge_by_site_in_hse06_ev": [2.03, 1.5, 0.99, 2.0, 2.2, 1.9]}, {"from_charge": "0", "to_charge": "−1", "above_valence_edge_in_hse06_ev": {"mean": 7.37, "standard_deviation": 0.11, "sites": 6}, "below_conduction_edge_in_hse06_ev": {"mean": 0.12, "standard_deviation": 0.09, "sites": 6}, "above_valence_edge_by_site_in_hse06_ev": [7.53, 7.42, 7.45, 7.29, 7.3, 7.24]}, {"from_charge": "−1", "to_charge": "0", "above_valence_edge_in_hse06_ev": {"mean": 3.62, "standard_deviation": 0.22, "sites": 6}, "below_conduction_edge_in_hse06_ev": {"mean": 3.87, "standard_deviation": 0.22, "sites": 6}, "above_valence_edge_by_site_in_hse06_ev": [3.45, 4.06, 3.56, 3.55, 3.52, 3.6]}, {"from_charge": "−1", "to_charge": "−2", "above_valence_edge_in_hse06_ev": {"mean": 7.77, "standard_deviation": 0.14, "sites": 6}, "below_conduction_edge_in_hse06_ev": {"mean": -0.28, "standard_deviation": 0.13, "sites": 6}, "above_valence_edge_by_site_in_hse06_ev": [7.78, 7.97, 7.89, 7.68, 7.59, 7.71], "notes_on_hse06": ["At all 6 sites it lies within the conduction band."]}, {"from_charge": "−2", "to_charge": "−1", "above_valence_edge_in_hse06_ev": {"mean": 4.3, "standard_deviation": 0.39, "sites": 6}, "below_conduction_edge_in_hse06_ev": {"mean": 3.2, "standard_deviation": 0.36, "sites": 6}, "above_valence_edge_by_site_in_hse06_ev": [4.78, 4.21, 4.11, 4.22, 3.75, 4.72]}], "u_by_charge_in_hse06_ev": {"−1": {"mean": 0.31, "standard_deviation": 0.48, "sites": 6}}, "states_in_hse06": [{"charge": "+1", "sites_by_where_its_carriers_lie": {"on or beside the defect": 6}, "sites_where_it_is_the_lowest_of_the_charges_tried_somewhere_in_the_gap": 4, "sites_by_unpaired_electrons": {"1": 6}, "sites_by_element_with_most_spin": {"O": 6}, "spin_on_the_added_Sn_where_the_state_has_unpaired_electrons": {"mean": -0.01, "standard_deviation": 0.0, "sites": 6}, "bonds_of_the_added_Sn": {"O": {"mean_number": 4.5, "mean_length_angstrom": 1.99}}, "formation_energy_in_r2scan_ev": {"mean": 5.2, "standard_deviation": 0.25, "sites": 4}}, {"charge": "0", "sites_where_it_is_the_lowest_of_the_charges_tried_somewhere_in_the_gap": 6, "sites_by_unpaired_electrons": {"0": 6}, "bonds_of_the_added_Sn": {"O": {"mean_number": 4.0, "mean_length_angstrom": 1.92}}, "formation_energy_in_r2scan_ev": {"mean": 4.91, "standard_deviation": 0.21, "sites": 6}}, {"charge": "−1", "sites_by_where_its_carriers_lie": {"on or beside the defect": 6}, "sites_where_it_is_the_lowest_of_the_charges_tried_somewhere_in_the_gap": 5, "sites_by_unpaired_electrons": {"1": 6}, "sites_by_element_with_most_spin": {"Sn": 6}, "spin_on_the_added_Sn_where_the_state_has_unpaired_electrons": {"mean": 0.51, "standard_deviation": 0.04, "sites": 6}, "bonds_of_the_added_Sn": {"O": {"mean_number": 4.0, "mean_length_angstrom": 2.04}}, "formation_energy_in_r2scan_ev": {"mean": 9.46, "standard_deviation": 0.32, "sites": 6}}, {"charge": "−2", "sites_by_where_its_carriers_lie": {"on or beside the defect": 6}, "sites_where_it_is_the_lowest_of_the_charges_tried_somewhere_in_the_gap": 6, "sites_by_unpaired_electrons": {"0": 6}, "bonds_of_the_added_Sn": {"O": {"mean_number": 3.5, "mean_length_angstrom": 2.14}}, "formation_energy_in_r2scan_ev": {"mean": 14.45, "standard_deviation": 0.6, "sites": 6}}], "film": {"cells": 6, "atoms_in_a_cell": {"O": 72, "Si": 36}, "atoms_of_all_its_cells_by_number_of_bonds_in_r2scan": {"O": {"2": 432}, "Si": {"4": 216}}, "density_in_r2scan_rvv10_g_per_cm3": 2.26, "static_dielectric_constant_in_r2scan": 3.8, "electronic_dielectric_constant_in_r2scan": 2.14, "gap_in_hse06_ev": 7.49, "gap_in_r2scan_ev": 6.37, "cells_found_to_trap_one_hole_stably_with_nothing_added_in_hse06": "2 of 6", "cells_found_to_trap_one_electron_stably_with_nothing_added_in_hse06": "1 of 6"}, "notes_on_the_results": {"warnings": ["HSE06 often shares a hole between two O in silica, as at five of our six sites of Al there, where spin resonance finds it on one."]}, "run_times": ["a batch of r²SCAN relaxations in our DFT code, 98 runs (108 atoms): 15 to 1,053 s each on 16 vCPUs (AMD EPYC, Intel Xeon).", "a batch of r²SCAN single points in our DFT code, 6 runs (108 atoms): 9 to 12 s each on 16 vCPUs (AMD EPYC).", "a batch of HSE06 relaxations in our DFT code, 40 runs (108 atoms): 55 to 1,621 s each on 16 vCPUs (AMD EPYC).", "a batch of HSE06 single points in our DFT code, 12 runs (108 atoms): 28 to 887 s each on 16 vCPUs (AMD EPYC)."]}